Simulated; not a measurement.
{"formula": "UCoH6", "space_group": "R-3m", "property": "Bader charges", "method": {"name": "r²SCAN, with Bader's analysis of the density", "program": "our DFT code", "known_error": "In our tests on over 100 crystals, our DFT code's and VASP's mean charges of an element differed by 0.01 e in the median, and by about 0.3 e at most, in perchlorates, where our DFT code's match a calculation with all the electrons."}, "notes": ["A Bader charge is not an oxidation state: in a salt it's usually smaller, and in an alloy it also counts how the atoms share the space.", "Our own script averages the atoms' charges, and gives any maximum of the density on a bond between two like atoms of a non-metal or metalloid to those atoms.", "Electrons between the atoms, as in an electride, count as an atom's unless the density has a maximum there.", "The values leave out spin–orbit coupling.", "The remaining notes are on the crystal's structure and ground state.", "A partly filled 5f shell has several states in r²SCAN, and a calculation can end in one that is up to 0.1 eV per atom above the lowest, with another gap and another ranking of the magnetic orders. In our tests, r²SCAN's volumes for metals with moments on uranium ran from 4% too small to 7% too large.", "DFT can miss strong correlation in the 5f bands of uranium, so the real states at the Fermi level may be quite different.", "r²SCAN can give a metal moments that are too large, or that the real one lacks, and can choose the wrong order."], "caution": "The crystal's structure or ground state is in some doubt; see the notes after the results.", "values": {"mean_charges_e": {"U": 2.04, "Co": 0.33, "H": -0.39}, "mean_basin_volumes_Å3": {"U": 19.2, "Co": 10.3, "H": 5.4}}, "structure": {"cell": {"a": 4.376, "c": 11.218}, "sites": [["U", "3a", 0, 0, 0], ["Co", "3b", 0, 0, 0.5], ["H", "18h", 0.1653, 0.8347, 0.2415]], "relaxed_in": "r²SCAN", "starting_structure": "a calculated one from the Alexandria database"}, "ground_state": {"method": "r²SCAN", "program": "our DFT code", "energy_above_hull_meV_per_atom": 0, "magnetic_order": "antiferromagnetic"}, "notes_on_the_results": {"notes": ["The remaining notes are on the crystal's structure and ground state.", "The ground state's moments on uranium are the spins alone, without the orbital moments that spin–orbit coupling brings. The real moments on uranium, and their order, may be quite different, and in many such metals they vanish.", "In its magnetic order, a distortion shifts atoms by up to 0.02 Å, which is averaged out in the structure that is given.", "The ground state's bands, in r²SCAN, touch or overlap only slightly, and that functional can close a real gap.", "Spin–orbit coupling takes the ground state's density of states at the Fermi level from 0.19 to 0.24 per eV per atom."]}, "run_times": {"this_property": ["Our DFT code, r²SCAN single point with Bader charges (16 atoms, 864 k-points, spin-polarised): 57 s on 16 vCPUs (Intel Xeon)."]}}